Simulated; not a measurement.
{"formula": "CuAgAu2", "space_group": "P4/mmm", "property": "phonon-limited electrical resistivity", "method": {"name": "Harmonic phonons and their coupling to the electrons by linear response in r²SCAN, without spin–orbit coupling, and then the Boltzmann equation, whose result our own script scales to the converged plasma energy", "program": "dft", "known_error": "In our tests it gave 0.35 to 1.6 times the measured resistivities of 37 compounds, and typically 0.85 times."}, "notes": ["Cu and Ag are ordered here on sites with like surroundings, over which a real sample may mix them at random. The resistivity is the ordered model's. Scattering by disorder is left out, and can far outweigh the phonons', so the disordered alloy's may be many times higher.", "The mesh of phonons stands for a supercell 12 Å wide. The electrons' smearing of 0.4 eV, with which the phonons were calculated, can hide a weak charge-density wave. For the sums over the Fermi surface, the phonons and their coupling were interpolated onto a much denser mesh.", "The resistivity that is given without an axis is the inverse of the conductivity's mean over directions, the mean free path is a mean too, and the plasma energy a root mean square.", "Spin–orbit coupling is left out, which may matter with Au.", "In our tests on 20 superconductors, λ in r²SCAN was typically 1.5 times the value inferred from experiment."], "caution": "Some of these results are doubtful; see the notes after them.", "values": {"resistivity_300K_microohm_cm": 2.9, "resistivity_by_axis_300K_microohm_cm": {"a": 2.7, "c": 3.7}, "resistivity_rise_300K_percent_per_K": 0.35, "resistivity_77K_microohm_cm": 0.61, "resistivity_of_8nm_wire_along_best_of_three_axes_300K_microohm_cm": 12, "current_weighted_mean_free_path_300K_nm": 32, "drude_lifetime_300K_fs": 23, "electronic_thermal_conductivity_by_wiedemann_franz_300K_W_per_m_K": 250, "plasma_energy_eV": 8.5, "plasma_energy_by_axis_eV": {"a": 8.9, "c": 7.7}, "root_mean_square_fermi_speed_1e6_m_per_s": 1.28, "states_of_both_spins_at_fermi_level_per_eV_per_atom": 0.27, "electron_phonon_coupling_lambda": 0.19, "transport_electron_phonon_coupling": 0.18, "phonon_energy_below_which_half_of_the_transport_coupling_lies_meV": 9.8, "phonon_energy_below_which_half_of_the_resistivity_at_77K_lies_meV": 9.3}, "structure": {"cell": {"a": 2.892, "c": 7.627}, "sites": [["Cu", "1a", 0, 0, 0], ["Ag", "1b", 0, 0, 0.5], ["Au", "2h", 0.5, 0.5, 0.2261]], "relaxed_in": "r²SCAN", "starting_structure": "a calculated one from the Alexandria database"}, "ground_state": {"method": "r²SCAN", "program": "dft", "energy_above_hull_meV_per_atom": 0, "magnetic_order": "none"}, "notes_on_the_results": {"notes": ["In μΩ cm, the resistivity is 1207 times the transport coupling, λ_tr, over the square of the plasma energy in eV, times 0.98 for how fully 300 K excites the phonons, and times 0.97 for the rest: the current favours the states that scatter least, and the bands change within kT of the Fermi level. The rise with temperature and the value at 77 K are by Ziman's formula, which at 77 K lay 10 to 80% above the full Boltzmann equation in our tests.", "The wire is a square one along a, the best of three directions at right angles, whose walls scatter every electron diffusely. Wires in other directions may differ: in our two tests on cubic metals, they gave up to 7% more in NiAl, and about twice as much in ReO₃.", "The mean free path isn't scaled to the converged plasma energy, and its convergence with the mesh for the Fermi surface wasn't checked. With an eighth of the points on the mesh for the Fermi surface, the resistivity comes out within 1%, and the wire's differs by 1%. The full mesh's density of states is within 3% of the converged one. The phonons' own mesh wasn't refined. At q = (0, 0, 0.5), q = (0.5, 0, 0), q = (0.5, 0, 0.5) and q = (0.5, 0.5, 0) in the reciprocal axes of the cell that is given, where a distortion would double the primitive cell, the phonons are merely interpolated, so an instability there could be missed."]}, "run_times": {"this_property": ["r²SCAN single point (4 atoms, 128 k-points): 5 s on 4 vCPUs (Intel Xeon).", "r²SCAN relaxation (4 atoms, 588 k-points, 5 steps): 11 s on 4 vCPUs (Intel Xeon).", "r²SCAN relaxation (4 atoms, 3,072 k-points, 5 steps): 13 s on 16 vCPUs (Intel Xeon).", "r²SCAN DFPT electron–phonon coupling with its ground state, Boltzmann resistivity and Eliashberg equations (4 atoms, 486 k-points, 18-point q-mesh, 18,000-point fine k- and q-mesh): 68 min on 16 vCPUs (Intel Xeon).", "Together these used 18 vCPU-hours."]}}